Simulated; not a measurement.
{"formula": "Sn2O(PO4)2", "space_group": "Pnma", "property": "orbital make-up of the electronic states", "method": {"name": "r²SCAN, with Löwdin's projections of the states", "program": "our DFT code", "known_error": "In our tests on 61 crystals, our DFT code and VASP agreed within 0.05 eV on a centre and 1 point on a share nine times in ten, but another choice of orbitals often changes a share by 10 to 60% of itself, and typically moves a centre by 0.1 eV, or by 0.3 for an early metal's d and 0.7 for a metal's p."}, "notes": ["Our DFT code projects the states on free atoms' orbitals, made orthogonal by Löwdin's method, and our own script averages over energy, so counts and shares are approximate.", "A shell's centre is the mean energy of the middle 80% of its filled states, over all its element's atoms, and its marks are the means around their 10% and 90% points. Its count includes its share of the bonds, so a formally empty shell has one too.", "What a shell has below the lowest energy that is counted, as in the 2s bands of N, O and F, is left out, so its count can be short.", "Energies are from the valence-band top, and states are counted down to −12 eV, or −17 for Sn 5s. A shell may have gaps between its marks, so its centre is a mean and needn't be a level. Weight in a distant band can pull a mark far out, and the centre too.", "The shares of the highest filled and the lowest empty state are means over any states that are degenerate with them. Those within 0.3 eV can differ, since a flatter band nearby can outweigh that state.", "The rest of the states lies in shells that aren't named, such as most elements' outer s, or in no orbital, as between the atoms.", "These states are calculated without spin–orbit coupling, which would split Sn 5p.", "The remaining notes are on the crystal's structure and ground state.", "The gap in r²SCAN is typically 20 to 30% too narrow, by our tests."], "values": {"filled_shells": {"Sn 5s": {"electrons_per_atom": 0.6, "centre_eV": -7.7, "lower_mark_eV": -9.5, "upper_mark_eV": -3.9}, "Sn 5p": {"electrons_per_atom": 0.9, "centre_eV": -5.14, "lower_mark_eV": -8.0, "upper_mark_eV": -2.4}, "P 3p": {"electrons_per_atom": 1.0, "centre_eV": -5.08, "lower_mark_eV": -7.3, "upper_mark_eV": -2.6}, "O 2p": {"electrons_per_atom": 5.0, "centre_eV": -2.88, "lower_mark_eV": -7.0, "upper_mark_eV": -0.6}}, "shares_within_0.3_eV_of_the_valence_band_top_percent": {"O 2p": 98, "the rest": 2}, "shares_within_0.3_eV_of_the_conduction_band_bottom_percent": {"Sn 5s": 52, "O 2p": 18, "Sn 5p": 2, "the rest": 28}, "shares_of_the_highest_filled_state_percent": {"O 2p": 99, "the rest": 1}, "shares_of_the_lowest_empty_state_percent": {"Sn 5s": 54, "O 2p": 16, "Sn 5p": 1, "the rest": 30}}, "structure": {"cell": {"a": 14.287, "b": 6.517, "c": 7.948}, "sites": [["Sn", "4a", 0, 0, 0], ["Sn", "4c", 0.1233, 0.25, 0.3536], ["P", "4c", 0.306, 0.25, 0.4183], ["P", "4c", 0.4406, 0.25, 0.8507], ["O", "4c", 0.0095, 0.25, 0.5058], ["O", "4c", 0.0408, 0.25, 0.1425], ["O", "4c", 0.2223, 0.25, 0.5424], ["O", "4c", 0.2559, 0.25, 0.2459], ["O", "4c", 0.4977, 0.25, 0.6765], ["O", "8d", 0.1202, 0.5605, 0.3455], ["O", "8d", 0.1332, 0.556, 0.9409]], "relaxed_in": "r²SCAN", "starting_structure": "a calculated one from the Materials Project"}, "ground_state": {"method": "r²SCAN", "program": "our DFT code", "energy_above_hull_meV_per_atom": 74, "magnetic_order": "none"}, "run_times": {"this_property": ["Our DFT code, r²SCAN single point with density of states (52 atoms, 48 k-points, 252-point k-mesh for the density of states): 2.9 min on 16 vCPUs (Intel Xeon)."]}}